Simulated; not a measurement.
{"formula": "NaBa3NbO6", "space_group": "R-3c", "property": "elastic stiffness", "method": {"name": "r²SCAN, from the stresses under strains of about 1% with the atoms relaxed, at 0 K", "program": "dft", "known_error": "In our tests of r²SCAN on semiconductors and insulators without moments, the bulk modulus was typically 6% from the measured one (167 crystals), and the shear modulus 4%, mostly too high (57)."}, "notes": ["The constants are the independent ones, in Voigt's notation, with x along a and y in the plane of a and b.", "The first three moduli are a polycrystal's, as Hill's means of Reuss's and Voigt's bounds, and they give the sound speeds and the Debye temperature. The hydrostatic bulk modulus is a single crystal's, in the limit of zero pressure. The minimum conductivity is Cahill's estimate of what vibrations alone would carry in the same solid fully disordered, at high temperature, and isn't the crystal's.", "An elastically stable crystal can still have unstable vibrations.", "The remaining notes are on the crystal's structure and ground state.", "In a wide-gap oxide of Ti, V, Nb, Ta, Mo or W, the gap in r²SCAN is typically 0 to 15% below the measured edge of absorption, by our tests."], "values": {"bulk_modulus_GPa": 92.4, "shear_modulus_GPa": 43.2, "young_modulus_GPa": 112, "poisson_ratio": 0.3, "elastically_stable": true, "elastic_constants_GPa": {"C11": 160, "C12": 78.0, "C13": 50.5, "C33": 156, "C44": 39.3, "C14": -3.6}, "density_g_per_cm3": 5.68, "hydrostatic_bulk_modulus_GPa": 92.1, "bulk_modulus_bounds_GPa": [92.1, 92.8], "shear_modulus_bounds_GPa": [42.5, 43.8], "universal_anisotropy_index": 0.16, "bulk_over_shear_modulus": 2.14, "young_moduli_along_x_y_z_GPa": [117, 117, 135], "linear_compressibilities_along_x_y_z_per_TPa": [3.29, 3.29, 4.27], "longitudinal_sound_speed_km_per_s": 5.14, "transverse_sound_speed_km_per_s": 2.76, "mean_sound_speed_km_per_s": 3.08, "debye_temperature_K": 359, "minimum_lattice_thermal_conductivity_W_per_m_K": 0.91}, "structure": {"cell": {"a": 10.29, "c": 11.934}, "sites": [["Na", "6a", 0, 0, 0.25], ["Ba", "18e", 0.3525, 0, 0.25], ["Nb", "6b", 0, 0, 0], ["O", "36f", 0.0204, 0.1688, 0.4019]], "relaxed_in": "r²SCAN", "starting_structure": "a calculated one from the Materials Project"}, "ground_state": {"method": "r²SCAN", "program": "dft", "energy_above_hull_meV_per_atom": 0, "magnetic_order": "none"}, "run_times": {"this_property": ["r²SCAN relaxation in a fixed cell for the elastic constants, 5 runs (22 atoms, 54 k-points): from 6 s (1 step) to 23 s (5 steps) on 16 vCPUs (AMD EPYC), summing to 91 s."]}}